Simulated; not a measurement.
{"formula": "YAu2", "space_group": "I4/mmm", "property": "relaxed structure and ground state", "method": {"name": "vdW-DF-cx", "program": "VASP 6.6.1", "in_general": "The crystal is relaxed with density functional theory in VASP, a plane-wave PAW code, using vdW-DF-cx, a nonlocal van der Waals functional, with spin. DFT starts from a learned potential's guess (PET-MAD or PET-OMat) where that lies near the starting structure, and from the starting structure too where the guess goes far. A few collinear magnetic orders are tried wherever a moment survives, and the relaxation keeps the starting symmetry unless such an order lowers it. All this is at 0 K, for perfectly ordered crystals, without zero-point energy, spin–orbit coupling or a Hubbard U. VASP gives the energies, forces and stresses, and our own optimiser moves the atoms and the cell, with the stress corrected for the finite cutoff."}, "structure": {"cell": {"a": 3.688, "c": 8.962}, "sites": [["Y", "2a", 0, 0, 0], ["Au", "4e", 0, 0, 0.3341]], "relaxed_in": "vdW-DF-cx", "starting_structure": "a calculated one from the Materials Project", "before_relaxation": {"space_group": "I4/mmm", "cell": {"a": 3.723, "c": 9.031}, "sites": [["Y", "2a", 0, 0, 0], ["Au", "4e", 0, 0, 0.3349]]}}, "values": {"volume_Å3_per_atom": 20.32, "density_g_per_cm3": 13.15, "formation_energy_eV_per_atom": -0.899, "band_gap_eV": 0.0, "magnetic_order": "none"}, "notes_on_the_results": {"notes": ["Relaxed YAu₂: space group I4/mmm, 3 atoms in the primitive cell, 20.32 Å³ per atom, 13.15 g/cm³", "Neighbours: Y has 10 Au (2 at 2.99 and 8 at 3.00 Å) and 4 Y at 3.69 Å. Au has 5 Au (1 at 2.97 and 4 at 3.01 Å) and 5 Y (1 at 2.99 and 4 at 3.00 Å).", "Formation energy: −0.899 eV per atom, from hcp Y (space group P6_3/mmc) and fcc Au (space group Fm-3m).", "Magnetism: no moments. No lower state came from starting with parallel spins.", "Band gap (vdW-DF-cx): none, so it is a metal. The density of states at the Fermi level, averaged over about 0.1 eV, is 0.37 per eV per atom."]}, "run_times": {"this_calculation": ["VASP, vdW-DF-cx single point, 3 runs (3 atoms, light settings): from 26 s (400 k-points) to 32 s (400 k-points, spin-polarised) on 16 vCPUs (AMD EPYC), summing to 89 s.", "The learned potential PET-OMat, finite-difference Hessian to precondition DFT's relaxation, 2 runs (3 atoms): 8 to 9 s each on 4 vCPUs (AMD EPYC).", "VASP, vdW-DF-cx relaxation, 2 runs (3 atoms): 93 s (288 k-points, 4 steps) and 3.2 min (1,944 k-points, 3 steps) on 16 vCPUs.", "VASP, vdW-DF-cx single point with band energies (3 atoms, 864 k-points, bands at 153 k-points): 70 s on 16 vCPUs (Intel Xeon).", "Together these used 2.0 vCPU-hours."]}}